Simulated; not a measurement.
{"conductor": "AuAl2 (fluorite)", "space_group": "Fm-3m (225)", "shape": "a free-standing (110) film", "atoms_in_the_bare_cut's_repeat": "Al2Au", "nominal_thickness_nm_at_r²SCAN's_lattice": 0.21, "series": ["The (110) films of AuAl2 (fluorite)"], "about": "The ballistic conductance counts the channels that are open along the current, with the atoms at rest. It's the most that this perfect periodic structure could pass, with ideal contacts, and isn't a resistivity: a real line conducts far less once it's longer than a mean free path, and roughness can scatter its surface's states most.", "method": "Plane-wave PAW DFT in VASP, in r²SCAN, PBEsol, RPBE and PBEsol+SOC, at 450 eV, with the datasets Al and Au, about 15 Å of vacuum and no dipole correction. The structure is r²SCAN's, and in PBEsol and RPBE it's scaled evenly to that method's own bulk volume, without being relaxed again. PBEsol+SOC adds spin–orbit coupling to PBEsol's converged potential, without further self-consistency. The self-consistent run, which gives the work function, has a Gaussian smearing of 0.06 eV, and k-points that span 60 Å or more. In its fixed potential we took the bands and their slopes at 1078 k-points in r²SCAN, on a mesh that is 4 times as fine near the Fermi level. Our own script then continued each level linearly across its cell of that mesh, found the chemical potential at 300 K, and averaged the number of open channels over the electrons' energies. The bulk's values are calculated likewise, along the same direction. The nominal thickness is that of a layer that holds the conductor's atoms at the bulk's mean volume for an atom. The excess energy is at 0 K, over as much of the bulk crystal as its atoms make. 1 fΩ m² is 10⁻¹⁵ Ω m², and one quantum is 77.5 µS.", "structure_found_by": "It's a flat cut through the crystal. It keeps r²SCAN's bulk lattice along its plane, in the shortest repeat. PBEsol relaxed all its atoms, both as cut and from a shaken start with no symmetry. The shaken one ended no lower, to within 4 meV, so r²SCAN then relaxed the other. Longer repeats and other packings weren't searched, so it needn't be the lowest form, and a real film might reconstruct or break up. r²SCAN's relaxation has 0.1 eV of smearing, and k-points that span 40 Å or more. With those it also tried a start with parallel moments and one with mixed signs. No moment of 0.1 μB stayed that lowers the cell by 3 meV, so the final runs start with no spin.", "tests": "Our sums gave free electrons' exact conductance within 1% in one, two and three dimensions, but they can miscount at a node or a small gap, usually upwards, unless the mesh there is very fine. Several metals' bulk conductances are within about 1% of those that a second code, our DFT code, gave by another method, and CoSi's and CuAl2's within 3%. A finer mesh moved most tested bulks' by at most about 1%. In seven films, of Cu, Ru, Mo, NiAl, MoP, CoSi and NbAs, a cutoff of 600 eV, 5 Å more vacuum, denser k-points or a finer mesh for the bands moved r²SCAN's conductance by at most 1.1%, its excess energy by 0.4% and its work function by 0.03 eV (0.7%). ", "lab_check": "The conductance hasn't been checked against measurements. The work functions missed our check, on 24 clean faces of ten elements, in films of 1.5 nm or more, against Derry, Kern and Worth's recommended values (as arXiv:1902.07811 quotes them). On average r²SCAN's were 0.28 eV (5.9%) off, PBEsol's 0.20 eV (4.2%) and RPBE's 0.41 eV (8.7%), mostly too low, where our mark was 5%. Their changes between faces were 38 to 43% off, against a mark of 35%, though about 89% had the right sign.", "results": {"r²SCAN": {"ballistic_conductance_along": {"[1-10]": {"in_quanta_of_2e2_over_h_per_nm_of_width": 4.63, "per_area_of_the_cross_section_per_fOhm_m2": 1.69, "the_bulk's_per_fOhm_m2": 0.712, "over_the_bulk's": 2.37, "quanta_with_the_chemical_potential_shifted_by_eV": {"-0.2": 3.89, "-0.1": 4.26, "+0.1": 4.76, "+0.2": 4.69}, "conductivity_over_the_bulk's_if_all_states_had_one_lifetime": 1.94}, "[001]": {"in_quanta_of_2e2_over_h_per_nm_of_width": 3.64, "per_area_of_the_cross_section_per_fOhm_m2": 1.33, "the_bulk's_per_fOhm_m2": 0.734, "over_the_bulk's": 1.81, "quanta_with_the_chemical_potential_shifted_by_eV": {"-0.2": 3.41, "-0.1": 3.62, "+0.1": 3.43, "+0.2": 2.9}, "conductivity_over_the_bulk's_if_all_states_had_one_lifetime": 1.3}}, "density_of_states_at_the_chemical_potential_per_eV_and_atom_of_the_conductor": 0.866, "the_bulk's_density_of_states": 0.292, "work_function_eV": 4.31, "excess_energy_eV_per_atom": 1.23, "excess_energy_per_nominal_surface_J_m2": 1.16}, "PBEsol": {"lengths_scaled_by": 0.9993, "ballistic_conductance_along": {"[1-10]": {"in_quanta_of_2e2_over_h_per_nm_of_width": 4.49, "per_area_of_the_cross_section_per_fOhm_m2": 1.64, "the_bulk's_per_fOhm_m2": 0.717, "over_the_bulk's": 2.29, "quanta_with_the_chemical_potential_shifted_by_eV": {"-0.2": 3.83, "-0.1": 4.18, "+0.1": 4.65, "+0.2": 4.61}, "conductivity_over_the_bulk's_if_all_states_had_one_lifetime": 1.75}, "[001]": {"in_quanta_of_2e2_over_h_per_nm_of_width": 3.64, "per_area_of_the_cross_section_per_fOhm_m2": 1.33, "the_bulk's_per_fOhm_m2": 0.742, "over_the_bulk's": 1.79, "quanta_with_the_chemical_potential_shifted_by_eV": {"-0.2": 3.4, "-0.1": 3.62, "+0.1": 3.49, "+0.2": 2.95}, "conductivity_over_the_bulk's_if_all_states_had_one_lifetime": 1.29}}, "density_of_states_at_the_chemical_potential_per_eV_and_atom_of_the_conductor": 0.888, "the_bulk's_density_of_states": 0.302, "work_function_eV": 4.33, "excess_energy_eV_per_atom": 1.248, "excess_energy_per_nominal_surface_J_m2": 1.18}, "RPBE": {"lengths_scaled_by": 1.015, "ballistic_conductance_along": {"[1-10]": {"in_quanta_of_2e2_over_h_per_nm_of_width": 4.43, "per_area_of_the_cross_section_per_fOhm_m2": 1.59, "the_bulk's_per_fOhm_m2": 0.698, "over_the_bulk's": 2.28, "quanta_with_the_chemical_potential_shifted_by_eV": {"-0.2": 3.64, "-0.1": 4.02, "+0.1": 4.65, "+0.2": 4.48}, "conductivity_over_the_bulk's_if_all_states_had_one_lifetime": 1.75}, "[001]": {"in_quanta_of_2e2_over_h_per_nm_of_width": 3.74, "per_area_of_the_cross_section_per_fOhm_m2": 1.35, "the_bulk's_per_fOhm_m2": 0.727, "over_the_bulk's": 1.85, "quanta_with_the_chemical_potential_shifted_by_eV": {"-0.2": 3.34, "-0.1": 3.59, "+0.1": 3.55, "+0.2": 2.96}, "conductivity_over_the_bulk's_if_all_states_had_one_lifetime": 1.3}}, "density_of_states_at_the_chemical_potential_per_eV_and_atom_of_the_conductor": 0.957, "the_bulk's_density_of_states": 0.309, "work_function_eV": 4.09, "excess_energy_eV_per_atom": 0.945, "excess_energy_per_nominal_surface_J_m2": 0.86}, "PBEsol+SOC": {"lengths_scaled_by": 0.9993, "ballistic_conductance_along": {"[1-10]": {"in_quanta_of_2e2_over_h_per_nm_of_width": 3.65, "per_area_of_the_cross_section_per_fOhm_m2": 1.33, "the_bulk's_per_fOhm_m2": 0.666, "over_the_bulk's": 2.0, "quanta_with_the_chemical_potential_shifted_by_eV": {"-0.2": 2.68, "-0.1": 3.25, "+0.1": 3.69, "+0.2": 3.92}, "conductivity_over_the_bulk's_if_all_states_had_one_lifetime": 1.41}, "[001]": {"in_quanta_of_2e2_over_h_per_nm_of_width": 3.43, "per_area_of_the_cross_section_per_fOhm_m2": 1.25, "the_bulk's_per_fOhm_m2": 0.661, "over_the_bulk's": 1.9, "quanta_with_the_chemical_potential_shifted_by_eV": {"-0.2": 3.28, "-0.1": 3.49, "+0.1": 3.27, "+0.2": 2.89}, "conductivity_over_the_bulk's_if_all_states_had_one_lifetime": 1.34}}, "density_of_states_at_the_chemical_potential_per_eV_and_atom_of_the_conductor": 0.869, "the_bulk's_density_of_states": 0.302}}, "agreement_on_the_conductance_per_area": {"[1-10]": {"range_across_methods_as_percent_of_their_mean": 23, "it_is": "above the bulk's in every method"}, "[001]": {"range_across_methods_as_percent_of_their_mean": 7, "it_is": "above the bulk's in every method"}}, "inside_the_film": {"about": "In r²SCAN. The shares of the conductance along [1-10] weigh each state by its projections on the atoms' spheres, which favour d orbitals.", "layers": 1, "percent_of_the_conductance_by_layer_from_the_top": [["Al2Au", 100.0]]}, "structure_in_r²SCAN": {"repeat_A": [[4.2457, 0.0, 0.0], [0.0, 6.0043, 0.0]], "currents'_directions": {"[1-10]": [1.0, 0.0, 0.0], "[001]": [0.0, 1.0, 0.0]}, "atoms_A": [["Au", 2.123, 3.002, 7.5], ["Al", 0.0, 4.466, 7.5], ["Al", 0.0, 1.539, 7.5]]}, "run_times": ["r²SCAN relaxation of a bulk crystal, in VASP, 2 runs (3 atoms): 28 to 55 s each on 16 vCPUs (AMD EPYC, Intel Xeon).", "r²SCAN bands of a bulk crystal, in VASP (3 atoms): 250 s on 32 vCPUs (AMD EPYC).", "PBEsol relaxation of a bulk crystal, in VASP, 2 runs (3 atoms): 12 to 22 s each on 16 vCPUs (AMD EPYC, Intel Xeon).", "PBEsol bands of a bulk crystal, in VASP (3 atoms): 193 s on 32 vCPUs (AMD EPYC).", "RPBE relaxation of a bulk crystal, in VASP, 2 runs (3 atoms): 10 to 20 s each on 16 vCPUs (Intel Xeon).", "RPBE bands of a bulk crystal, in VASP (3 atoms): 157 s on 32 vCPUs (AMD EPYC).", "PBEsol bands with spin–orbit coupling of a bulk crystal, in VASP (3 atoms): 761 s on 32 vCPUs (Intel Xeon).", "PBEsol relaxation of a film, in VASP, 2 runs (3 atoms): 37 to 76 s each on 16 vCPUs (AMD EPYC, Intel Xeon).", "r²SCAN relaxation of a film, in VASP (3 atoms): 69 s on 16 vCPUs (AMD EPYC).", "r²SCAN single point of a film, in VASP, 2 runs (3 atoms): 85 to 180 s each on 16 vCPUs (Intel Xeon).", "r²SCAN bands of a film, in VASP (3 atoms): 1,817 s on 16 vCPUs (AMD EPYC).", "r²SCAN single point of a bulk crystal, in VASP (3 atoms): 153 s on 16 vCPUs (AMD EPYC).", "PBEsol bands of a film, in VASP (3 atoms): 481 s on 16 vCPUs (Intel Xeon).", "PBEsol single point of a bulk crystal, in VASP (3 atoms): 56 s on 16 vCPUs (AMD EPYC).", "RPBE bands of a film, in VASP (3 atoms): 490 s on 16 vCPUs (AMD EPYC).", "RPBE single point of a bulk crystal, in VASP (3 atoms): 65 s on 16 vCPUs (AMD EPYC).", "PBEsol bands with spin–orbit coupling of a film, in VASP (3 atoms): 3,500 s on 16 vCPUs (AMD EPYC)."]}